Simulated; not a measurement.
{"material": "amorphous Si₉₀B₁₀ oxide", "family": "silicate glasses and oxynitrides", "design": {"base": "Si", "second": "B", "second_percent": 10, "third": null, "third_percent": 0, "fourth": null, "fourth_percent": 0, "nitrogen": 0}, "nominal_atomic_percent": {"B": 3.39, "O": 66.1, "Si": 30.51}, "method": "One cell of this glass, which learned potentials quenched from the melt and DFT then relaxed. One cell's values scatter about the glass's. Springs kept the hot anions from pairing. So fast a quench leaves more disorder than a real glass has, and the composition may really crystallise or unmix. VASP then calculated the cells in r²SCAN+rVV10 at one k-point, without spin. A cell counts as relaxed if no force is over 0.15 eV/Å. A learned potential proposes how the ions follow a strain or a field, and directions in which it slides are pinned. That can leave one cell's modulus a fifth too high. The moduli are Voigt's averages, an upper bound. Neighbours are counted within 1.32 times the cation's usual distance to its three nearest anions, and their means are over the cations. The mean bond length averages each kind of bond's median. The formation energy is from the elements' crystals and molecules, whose runs had their own cutoff and k-meshes, with no correction. The electrons' responses are plain r²SCAN's. The spectrum is of independent electrons on a finer mesh, with the empty bands raised by HSE06's shift. Tauc's line is fitted where α is 30,000 to 200,000 per cm, and no gap is given where it ends well below the cells' lowest transitions. The index is at 633 nm, from ε∞ in a finite field, with that spectrum's dispersion.", "check_against_measurements": {"summary": "Against measurements on dense films and bulk glasses of oxides and oxynitrides, this method's mean error, and its root-mean-square error in a change, were: density 1% low and 5% (45 cases); Young's modulus 18% low and 21% (29 cases); index 1% high and 3% (34 cases); dielectric constant κ 3% low and 37% (76 cases); Tauc gap 13% low and 23% (31 cases, and 1 with no value). Over amorphous materials of all sorts, they were 1% high and 2% for 50 bond lengths, and 1% high and 13% for 53 coordination numbers. No formation energy or thermal conductivity was compared.", "properties": {"density": {"bar": "met", "least_change_taken_as_resolved": "12%"}, "Young's modulus": {"bar": "missed, with an error in a change of 21% (23% among films), against a bar of 11% and 64% for predicting no change", "least_change_taken_as_resolved": "26%"}, "refractive index": {"bar": "missed, with an error in a change of 4.1% among films, against a bar of 3.5% and 19% for predicting no change", "least_change_taken_as_resolved": "7%"}, "dielectric constant κ": {"bar": "missed, with an error in a change of 37% (45% among films), against a bar of 15% and 90% for predicting no change", "least_change_taken_as_resolved": "45%"}, "Tauc gap": {"bar": "missed, with an error in a change of 23%, against a bar of 9% and 39% for predicting no change", "least_change_taken_as_resolved": "26%"}, "mean bond length": {"bar": "missed, with an error in a change of 2.7% among films, against a bar of 2% and 22% for predicting no change", "least_change_taken_as_resolved": "4%"}, "mean coordination number": {"bar": "missed, with an error in a change of 13% (15% among films), against a bar of 10% and 69% for predicting no change", "least_change_taken_as_resolved": "17%"}}}, "atoms_in_the_cell": {"B": 4, "O": 66, "Si": 30}, "density_g_per_cm3": 2.089, "youngs_modulus_gpa": 56.397, "mean_coordination": 3.882, "mean_bond_length_angstrom": 1.599, "formation_energy_ev_per_atom": -2.912, "static_dielectric_constant": 3.499, "refractive_index": 1.44, "tauc_gap_ev": 8.355, "bulk_modulus_gpa": 29.775, "shear_modulus_gpa": 23.81, "electronic_dielectric_constant": 2.054, "hse06_gap_between_levels_at_gamma_ev": 7.316, "failures": [], "structure_from_the_learned_potential": {"cubic_cell_side_angstrom": 11.543, "positions_angstrom": {"B": [[1.984, 5.504, 7.378], [3.699, 9.702, 5.83], [2.502, 8.376, 1.01], [9.837, 0.306, 6.473]], "O": [[2.366, 7.878, 2.266], [10.363, 4.278, 3.082], [3.047, 9.611, 0.793], [9.633, 0.027, 5.124], [4.231, 10.194, 6.998], [1.987, 1.088, 5.068], [10.645, 1.608, 10.378], [3.356, 8.392, 5.805], [7.832, 6.209, 6.364], [8.308, 0.592, 9.294], [9.096, 7.55, 1.772], [3.218, 11.413, 10.248], [2.106, 2.339, 9.808], [3.083, 5.86, 6.649], [6.388, 5.887, 2.556], [2.043, 7.601, 11.509], [3.386, 3.316, 1.668], [6.787, 7.828, 4.557], [2.396, 4.593, 11.016], [0.94, 9.262, 9.82], [4.299, 5.674, 0.895], [4.743, 3.444, 11.041], [9.291, 7.164, 4.372], [9.705, 9.592, 3.244], [6.602, 2.498, 9.561], [1.917, 6.623, 4.468], [10.003, 10.797, 7.336], [8.637, 3.988, 7.522], [4.006, 1.387, 3.435], [8.804, 3.115, 5.021], [8.812, 6.697, 10.824], [4.667, 0.99, 5.892], [0.115, 3.27, 0.938], [3.272, 0.97, 7.935], [1.538, 1.768, 2.616], [0.222, 11.261, 3.604], [10.29, 10.667, 10.259], [10.967, 8.043, 0.012], [0.477, 6.721, 9.547], [5.194, 7.874, 2.248], [9.261, 3.239, 0.12], [1.143, 5.38, 2.324], [11.117, 2.148, 4.278], [6.311, 6.999, 11.409], [9.872, 1.599, 6.915], [11.074, 9.425, 5.411], [0.948, 0.138, 8.977], [8.665, 8.708, 6.37], [10.961, 8.332, 7.741], [4.572, 6.465, 4.527], [2.098, 4.562, 8.364], [9.836, 6.098, 8.146], [3.319, 0.679, 1.079], [0.02, 3.951, 9.989], [8.921, 2.155, 2.567], [11.442, 7.583, 2.999], [7.298, 5.978, 8.897], [7.369, 1.856, 7.07], [6.882, 2.381, 0.731], [7.075, 4.623, 11.076], [10.583, 5.589, 0.812], [1.034, 11.161, 0.052], [8.793, 0.649, 0.376], [0.766, 6.09, 7.095], [5.83, 0.276, 8.297], [3.5, 10.523, 4.74]], "Si": [[0.737, 7.89, 10.619], [9.888, 7.977, 3.114], [10.154, 9.279, 6.745], [11.27, 6.789, 8.113], [1.339, 6.856, 2.994], [9.45, 0.489, 10.438], [8.118, 7.491, 5.429], [4.552, 0.215, 7.319], [2.38, 0.854, 9.245], [7.043, 1.307, 8.569], [3.548, 0.626, 4.779], [3.088, 1.824, 2.172], [8.38, 5.568, 7.744], [9.849, 6.972, 0.467], [10.79, 3.05, 11.102], [1.645, 3.892, 9.763], [8.458, 2.113, 1.016], [3.681, 4.27, 0.398], [5.752, 7.041, 3.581], [2.666, 11.061, 0.195], [7.353, 6.096, 10.522], [8.686, 2.678, 6.582], [0.363, 10.728, 10.154], [0.823, 1.195, 3.927], [3.237, 6.853, 5.362], [11.352, 4.605, 1.83], [5.577, 6.59, 1.266], [10.542, 10.484, 4.293], [6.326, 3.206, 10.981], [9.785, 2.905, 3.738]]}}, "structure_relaxed_by_dft": {"cubic_cell_side_angstrom": 11.556, "positions_angstrom": {"B": [[1.99, 5.499, 7.389], [3.687, 9.713, 5.849], [2.498, 8.39, 1.009], [9.854, 0.302, 6.489]], "O": [[2.37, 7.879, 2.262], [10.381, 4.283, 3.08], [3.037, 9.63, 0.791], [9.653, 0.016, 5.137], [4.207, 10.218, 7.022], [1.981, 1.098, 5.077], [10.651, 1.618, 10.375], [3.379, 8.394, 5.819], [7.864, 6.217, 6.372], [8.316, 0.592, 9.297], [9.113, 7.554, 1.772], [3.209, 11.436, 10.258], [2.094, 2.345, 9.835], [3.085, 5.864, 6.652], [6.408, 5.897, 2.553], [2.039, 7.617, 11.519], [3.394, 3.323, 1.676], [6.802, 7.827, 4.563], [2.396, 4.601, 11.041], [0.935, 9.275, 9.824], [4.302, 5.688, 0.904], [4.751, 3.459, 11.061], [9.313, 7.175, 4.376], [9.732, 9.6, 3.248], [6.616, 2.502, 9.58], [1.924, 6.641, 4.473], [10.024, 10.804, 7.352], [8.647, 3.988, 7.531], [4.001, 1.374, 3.437], [8.82, 3.122, 5.028], [8.824, 6.69, 10.845], [4.661, 0.99, 5.901], [0.118, 3.271, 0.935], [3.266, 0.988, 7.948], [1.537, 1.784, 2.622], [0.225, 11.28, 3.606], [10.298, 10.682, 10.268], [10.979, 8.049, 0.004], [0.483, 6.725, 9.557], [5.201, 7.884, 2.253], [9.274, 3.246, 0.119], [1.156, 5.381, 2.327], [11.124, 2.15, 4.282], [6.318, 7.003, 11.422], [9.882, 1.6, 6.925], [11.103, 9.438, 5.421], [0.942, 0.141, 8.983], [8.686, 8.722, 6.366], [10.974, 8.324, 7.744], [4.579, 6.47, 4.524], [2.116, 4.572, 8.388], [9.853, 6.089, 8.169], [3.307, 0.691, 1.074], [0.02, 3.967, 10.002], [8.938, 2.156, 2.568], [11.46, 7.584, 2.993], [7.314, 5.983, 8.909], [7.38, 1.857, 7.08], [6.89, 2.388, 0.737], [7.086, 4.627, 11.092], [10.609, 5.596, 0.809], [1.026, 11.177, 0.046], [8.807, 0.658, 0.368], [0.764, 6.075, 7.107], [5.824, 0.29, 8.31], [3.484, 10.535, 4.756]], "Si": [[0.737, 7.9, 10.624], [9.908, 7.984, 3.112], [10.176, 9.287, 6.755], [11.285, 6.783, 8.124], [1.345, 6.86, 2.998], [9.459, 0.493, 10.44], [8.137, 7.498, 5.433], [4.544, 0.224, 7.335], [2.37, 0.867, 9.256], [7.048, 1.311, 8.58], [3.54, 0.625, 4.788], [3.087, 1.829, 2.175], [8.395, 5.567, 7.756], [9.866, 6.975, 0.467], [10.804, 3.055, 11.112], [1.646, 3.903, 9.781], [8.469, 2.118, 1.016], [3.684, 4.281, 0.406], [5.764, 7.046, 3.584], [2.66, 11.081, 0.193], [7.362, 6.1, 10.535], [8.697, 2.679, 6.59], [0.356, 10.74, 10.159], [0.82, 1.204, 3.931], [3.246, 6.86, 5.368], [11.375, 4.609, 1.829], [5.586, 6.6, 1.268], [10.566, 10.494, 4.301], [6.333, 3.211, 10.997], [9.795, 2.913, 3.739]]}}, "run_times": ["melt and quench on the learned potential PET-MAD-S 1.6 (with VASP's single points, to correct its pressure), 6 runs (98 to 103 atoms): 2,833 to 8,096 s each on 4 vCPUs (AMD EPYC, Intel Xeon).", "r²SCAN+rVV10 relaxation in VASP, 6 runs (98 to 103 atoms): 263 to 503 s each on 16 vCPUs (AMD EPYC, Intel Xeon).", "r²SCAN response to a field in VASP, 4 runs (98 to 100 atoms): 1,167 to 2,490 s each on 16 vCPUs (AMD EPYC).", "r²SCAN response to a field in VASP (again, by damped steps, as the Born charges had missed their sum rule), 3 runs (100 atoms): 1,241 to 2,400 s each on 16 vCPUs (AMD EPYC, Intel Xeon).", "r²SCAN+rVV10 force constants in VASP, 4 runs (98 to 100 atoms): 507 to 675 s each on 16 vCPUs (AMD EPYC).", "r²SCAN+rVV10 elastic constants in VASP, 6 runs (98 to 103 atoms): 654 to 1,532 s each on 16 vCPUs (AMD EPYC).", "HSE06 levels in VASP, 4 runs (98 to 100 atoms): 120 to 163 s each on 16 vCPUs (AMD EPYC, Intel Xeon).", "r²SCAN optical spectrum in VASP, 4 runs (98 to 100 atoms): 346 to 605 s each on 16 vCPUs (AMD EPYC, Intel Xeon)."]}